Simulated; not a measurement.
{"formula": "WO2", "space_group": "P4_2/mnm", "property": "plasma frequency and Fermi velocity", "method": {"name": "r²SCAN+U (U = 3 eV on W)", "program": "The DFT code and BoltzTraP2 26.3.1", "known_error": "In our tests on 28 metals, its plasma frequencies missed the measured ones by 13% in the median and were mostly too high, most of all in the magnets Fe and FeSn, at 1.7 and 2.6 times the measured."}, "notes": ["BoltzTraP2 interpolated the bands from 660 irreducible k-points. The sums over the Fermi surface are at 300 K, without spin–orbit coupling. The plasma frequency is Drude's, unscreened. All electrons are taken to have one mean free path λ, which isn't calculated. Correlations that make electrons heavier are left out.", "These figures depend on the U, and this method can leave a real Mott insulator metallic.", "These are the figures of the magnetic order that is given, and can change much with that order.", "The remaining notes are on the crystal's structure and ground state.", "The magnetic orders were compared without spin–orbit coupling, which is strong on W, and can change which is lowest.", "r²SCAN+U can choose the wrong magnetic order, or give one to a crystal that really has none."], "caution": "Some of these results are doubtful; see the notes after them.", "values": {"plasma_frequency_eV": 1.36, "rms_fermi_velocity_1e5_m_per_s": 4.03, "resistivity_times_mean_free_path_1e-16_ohm_m2": 110, "lowest_plasma_frequency_eV": 0.94, "highest_plasma_frequency_eV": 1.52, "resistivity_times_mean_free_path_along_best_axis_1e-16_ohm_m2": 87.9, "resistivity_times_mean_free_path_along_worst_axis_1e-16_ohm_m2": 226, "spin_polarisation_of_current_percent": 100}, "structure": {"cell": {"a": 4.649, "c": 3.243}, "sites": [["W", "2a", 0, 0, 0], ["O", "4f", 0.3038, 0.3038, 0]], "relaxed_in": "r²SCAN+U (U = 3 eV on W)", "starting_structure": "a calculated one from the Materials Project"}, "ground_state": {"method": "r²SCAN+U", "program": "dft", "energy_above_hull_meV_per_atom": 0, "magnetic_order": "ferromagnetic"}, "notes_on_the_results": {"notes": ["The plasma frequency is 1.52 eV in the ab plane and 0.94 along c, with a root mean square of 1.36.", "The resistivity times λ is 87.9 × 10⁻¹⁶ Ω m² in the ab plane and 226 along c, with a harmonic mean of 110.", "The mean plasma frequency is 1.36 eV for the majority spin and 0.00 eV for the minority spin, which add in squares. In these sums the two spins have 0.05 and 0.00 states per eV and atom. With one relaxation time, the current's spin polarisation is 100%, in favour of the majority spin.", "In this method it has few carriers, whose number rests on a slight overlap of the bands, so these figures are only rough.", "The remaining notes are on the crystal's structure and ground state.", "Two compounds that might be among its lowest competing phases, W₈O₂₁ (from the Materials Project, space group Pbam, with 116 atoms in its primitive cell) and W₂₅O₇₃ (from the Materials Project, space group P2/c, with 196 atoms in its primitive cell), went uncalculated, so the energy above the hull may be too low.", "The lowest calculated mixture of competing phases rests on the fitted energy of W, with which that metal's compounds are usually off by 0.1 eV for each of its atoms, and seldom by over 0.3. Alloys and other metal-rich compounds of W are left out in r²SCAN+U, and one of them might lower the mixture.", "The crystal comes out as a metal with its U, which suits insulators: a U favours moments, and an order of charges or orbitals that would open a gap can be missed.", "A U works against bonds between atoms of Mo or W, and favours moments in their place: in our tests with r²SCAN, it removed the pairs of MoO₂'s measured structure, and took the real La₂Mo₂O₇ from 9 to 67 meV per atom above the hull. Here such atoms have moments and lie near enough to bond, so those moments, the structure and any gap may be false, and the crystal may seem more stable than it is."]}, "run_times": {"this_property": ["r²SCAN+U single point with band energies (6 atoms, 1,440 k-points, bands at 110 k-points, spin-polarised): 26 s on 4 vCPUs (AMD EPYC).", "r²SCAN+U single point with band energies, 4 runs (6 atoms, 1,440 k-points, spin-polarised): from 12 s (bands at 660 k-points) to 24 s (bands at 320 k-points) on 16 vCPUs (AMD EPYC), summing to 77 s.", "BoltzTraP2, band interpolation and Boltzmann transport, 3 runs (6 atoms, 4 bands): from 3 s (110 irreducible k-points) to 6 s (660 irreducible k-points) on 4 vCPUs (AMD EPYC), summing to 13 s.", "Together these used 23 vCPU-minutes."]}}